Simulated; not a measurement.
{"formula": "Fe2SiS4", "space_group": "Pnma", "property": "relaxed structure and formation energy", "method": {"name": "r²SCAN", "program": "dft", "known_error": "On compounds other than oxides and halides in our tests, it missed measured formation enthalpies by 0.06 eV per atom and volumes by 1.6% on average. Its competing phases and elements may have used one too. Put on one zero, their energies agreed within 0.13 meV per atom in nine of ten, but about one magnetic run in fifty ended in another state."}, "notes": ["A learned potential took the relaxation's first steps, and DFT finished it. No distortion of lower symmetry was looked for, except any that an order of spins or orbitals brings, so the crystal may be unstable against one.", "The hull is built from a list of measured and predicted phases of these elements, in the same method. Most of those were relaxed by a learned potential and then loosely by DFT, which in a few left the potential's cell as it was.", "In our tests the cohesive energies of 22 transition metals missed by 0.4 eV per atom on average, and a compound carries its elements' errors in proportion.", "A label such as Fe1 counts that element's sites, in the structure's order.", "r²SCAN's large moments can open a gap in a chalcogenide or pnictide of Fe, Co or Ni that is really a metal, as FeSe is, though a real gap may also be over twice as wide.", "r²SCAN can choose the wrong magnetic order, or give one to a crystal that really has none."], "caution": "Some of these results are doubtful; see the notes after them.", "structure": {"cell": {"a": 12.31, "b": 7.134, "c": 5.802}, "sites": [["Fe", "4a", 0, 0, 0], ["Fe", "4c", 0.2283, 0.25, 0.4886], ["Si", "4c", 0.4122, 0.25, 0.9092], ["S", "4c", 0.0717, 0.25, 0.7396], ["S", "4c", 0.4083, 0.25, 0.2741], ["S", "8d", 0.1661, 0.5144, 0.2518]], "relaxed_in": "r²SCAN", "before_relaxation": {"source": "a measured one from the Crystallography Open Database", "space_group": "Pnma", "cell": {"a": 12.407, "b": 7.198, "c": 5.812}, "sites": [["Fe", "4a", 0, 0, 0], ["Fe", "4c", 0.2299, 0.25, 0.4902], ["Si", "4c", 0.4111, 0.25, 0.9084], ["S", "4c", 0.0692, 0.25, 0.7383], ["S", "4c", 0.4079, 0.25, 0.2716], ["S", "8d", 0.1665, 0.5173, 0.2513]]}}, "values": {"formation_energy_eV_per_atom": -0.602, "energy_above_hull_meV_per_atom": 37, "cohesive_energy_eV_per_atom": 4.29, "band_gap_eV": 0.44, "gap_is_direct": false, "least_direct_gap_eV": 0.53, "density_g_per_cm3": 3.49, "volume_Å3_per_atom": 18.2, "magnetic_order": "antiferromagnetic", "kind_of_order_is_decided_in_this_method": true, "net_moment_μB_per_formula_unit": 0.0, "dimensions_of_bonding": 3, "is_polar": false, "nearest_neighbours_Å": {"Si–S": 2.12, "Fe–S": 2.42}, "neighbours": {"Fe1": "6 S (2 at 2.48, 2 at 2.50 and 2 at 2.52 Å) [FeS₆ octahedron, angles 85 to 95°]", "Fe2": "6 S at 2.42 to 2.62 Å [FeS₆ octahedron, angles 80 to 100°]", "Si": "4 S (1 at 2.12, 2 at 2.14 and 1 at 2.15 Å) [SiS₄ tetrahedron, angles 103 to 115°]", "S1": "1 Si at 2.15 Å and 3 Fe (1 at 2.42 and 2 at 2.50 Å)", "S2": "1 Si at 2.12 Å and 3 Fe (2 at 2.48 and 1 at 2.54 Å)", "S3": "1 Si at 2.14 Å and 3 Fe (1 at 2.46, 1 at 2.52 and 1 at 2.62 Å)"}, "shortest_distances_of_other_pairs_Å": {"Fe–Si": 3.16, "Fe–Fe": 3.57}, "lowest_mixture_of_other_formulas": [{"formula": "FeS", "space_group": "P4/nmm", "share_of_atoms": 0.571, "formation_energy_eV_per_atom": -0.55, "structure_is_from": "the Materials Project"}, {"formula": "SiS2", "space_group": "Ibam", "share_of_atoms": 0.429, "formation_energy_eV_per_atom": -0.759, "structure_is_from": "the Materials Project"}], "energy_above_that_mixture_meV_per_atom": 37}, "measured": ["Measured at an unlisted temperature: a = 12.407 Å, b = 7.198 Å and c = 5.812 Å (Vincent et al., Acta Crystallographica B, 1976; COD 1008006). The relaxed volume is 1.8% smaller. In the measured cell, the relaxed fractional coordinates put every atom within 0.04 Å of its measured place.", "Measured: band gap 1.54 eV (direct).", "Measured: volume 18.54 Å³/atom (diffraction)."], "notes_on_the_results": {"notes": ["Through its 6 S, Fe1 shares edges with 4 Fe and 2 Si, and corners with 4 Fe (Fe–S–Fe 123 to 130°) and 2 Si. Through its 6 S, Fe2 shares edges with 2 Fe and 1 Si, and corners with 8 Fe (Fe–S–Fe 123 to 132°) and 4 Si. Through its 4 S, Si shares edges with 3 Fe, and corners with 6 Fe.", "The formation energy is relative to ferromagnetic bcc Fe, diamond Si and orthorhombic S₈.", "Learned potentials relaxed some other structures of this formula and put them higher, and DFT didn't calculate them, so one may still be lower.", "The band gap is indirect, from a point near k = (0, 0.14, 0.5) to the zone-boundary point k = (0.5, 0, 0). The least direct gap lies at the zone-boundary point k = (0.5, 0, 0). Here k is in the reciprocal axes of the conventional cell."]}, "run_times": {"relaxation_and_ground_state": ["The learned potential PET-OMat, first guess at the structure, which DFT may not use (28 atoms): 8 s on 4 vCPUs (Intel Xeon).", "r²SCAN single point, 4 runs (28 atoms): from 19 s (40 k-points, light settings) to 2.6 min (96 k-points, spin-polarised) on 4 vCPUs, summing to 4.7 min.", "r²SCAN single point, 40 runs (spin-polarised): from 16 s to 74 s (both of those: 28 atoms, 40 k-points, light settings) on 16 vCPUs, summing to 23 min.", "r²SCAN single point (28 atoms, 80 k-points, spin-polarised): 4 s on one H100 GPU.", "r²SCAN relaxation (28 atoms, 48 k-points, spin-polarised, 7 steps): 55 s on 16 vCPUs (Intel Xeon).", "r²SCAN relaxation, 2 runs (28 atoms, 40 k-points, spin-polarised): 4 s (5 steps) and 5 s (6 steps) on one H100 GPU.", "r²SCAN single point with band energies, 2 runs (28 atoms, 80 k-points, spin-polarised): 43 s (bands at 31 k-points) and 51 s (bands at 114 k-points) on 16 vCPUs (AMD EPYC).", "r²SCAN single point with band energies (28 atoms, 80 k-points, bands at 15 k-points, spin-polarised): 4 s on one H100 GPU.", "Together these used 7.2 vCPU-hours and 17 s of an H100."]}}